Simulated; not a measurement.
{"formula": "TlNpCl6", "space_group": "P-31c", "property": "band gap", "method": {"name": "HSE06, without phonons or spin–orbit coupling", "program": "dft", "known_error": "We have no test on such magnets, and in our tests on four magnetic dioxides of actinides HSE06 missed the measured gap by 0.3 eV on average."}, "notes": ["The least direct gap is taken within one spin.", "Spin–orbit coupling, which is left out, may narrow this gap.", "In our tests on 202 insulators with thallium, it took 0.15 eV off the gap in the median, and up to 1.0.", "HSE06's band edges were sought on its k-mesh, at points where the ground state's bands lie at or near their edges, and where its own levels pointed to a narrower gap. So a place that symmetry doesn't fix is usually taken from those bands, and is only rough.", "HSE06 with spin–orbit coupling isn't set up here for magnets.", "Coordinates of k are in the reciprocal axes of the conventional cell.", "The remaining notes are on the crystal's structure and ground state.", "A partly filled 5f shell has several states in r²SCAN, and a calculation can end in one that is up to 0.1 eV per atom above the lowest, with another gap and another ranking of the magnetic orders.", "The ground state's moments on neptunium are the spins alone, without the orbital moments that spin–orbit coupling brings. The real moments on neptunium, and their order, may be quite different, or they may vanish.", "r²SCAN puts the filled 5f levels of neptunium too high and the empty ones too low, so the real gap may be much wider than r²SCAN's, as it was by 1.5 to 2 eV in our tests of three dioxides.", "The ground state's two gaps alone don't show whether spin–orbit coupling has inverted the bands.", "r²SCAN+rVV10 can choose the wrong magnetic order, or give one to a crystal that really has none."], "caution": "The crystal's structure or ground state is in some doubt; see the notes after the results.", "structure": {"cell": {"a": 6.726, "c": 12.603}, "sites": [["Tl", "2c", "1/3", "2/3", 0.25], ["Np", "2b", 0, 0, 0], ["Cl", "12i", 0.0642, 0.332, 0.6161]], "relaxed_in": "r²SCAN+rVV10", "starting_structure": "a calculated one from the Alexandria database"}, "values": {"band_gap_eV": 1.93, "gap_type": "indirect", "valence_top_at": "Γ", "conduction_bottom_at": "near k = (0.62, −0.25, 0.47)", "least_direct_gap_eV": 2.08, "least_direct_gap_at": "Γ", "band_gap_with_spin_orbit_eV": null}, "ground_state": {"method": "r²SCAN+rVV10", "program": "dft", "energy_above_hull_meV_per_atom": 57, "band_gap_eV": 0.75, "band_gap_with_spin_orbit_eV": 0.45, "magnetic_order": "ferromagnetic", "kind_of_order_is_decided_in_this_method": false}, "notes_on_the_results": {"notes": ["Both edges belong to the majority spin.", "The remaining notes are on the crystal's structure and ground state.", "The magnetic order is undecided, since the lowest states are too close to rank with confidence.", "The gap depends on the order: in r²SCAN+rVV10 and on the same k-points, another state, with opposed spins and no net moment, has a gap that is 0.09 eV wider.", "A run with spin–orbit coupling can settle in several states, so it was started both afresh and from the saved density of a run without the coupling. The start from the density gives the values with the coupling, since it ended 180 meV per Np atom below the fresh start, which had a gap of 0.08 eV. These starts can't rule out a still lower state. Each run that read the density was on the DFT code, and its time includes a repeat of the run that saved it."]}, "run_times": {"this_property": ["HSE06 single point with band energies, 2 runs (16 atoms, 18 k-points, bands at 5 k-points, spin-polarised): 11 min each on 16 vCPUs (Intel Xeon).", "PBEsol+U single point, 2 runs (16 atoms, 12 k-points, spin-polarised): 49 s each on 4 vCPUs (Intel Xeon).", "PBEsol+U search for the lowest filling of the orbitals (16 atoms, 12 k-points, spin-polarised, light settings): 12 min on 4 vCPUs (Intel Xeon).", "Together these used 6.7 vCPU-hours."]}}